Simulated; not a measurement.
{"formula": "RbF", "space_group": "Fm-3m", "property": "dielectric response", "method": {"name": "r²SCAN perturbation theory, at 0 K", "program": "dft", "known_error": "In our tests against measurements, in r²SCAN, electronic permittivities of main-group and closed-shell compounds were typically 4% too high (65 crystals), and static ones under 20 were 4% off (85, mostly measured at room temperature)."}, "notes": ["The indices and the reflectance, at normal incidence, hold well below the gap and above the vibrations, and the polarisability is by Clausius and Mossotti's relation.", "The listed frequencies are harmonic, at Γ and transverse, with each degenerate set given once. Stability away from Γ wasn't calculated.", "The remaining notes are on the crystal's structure and ground state.", "The gap of a halide in r²SCAN is typically 25 to 35% too narrow, by our tests."], "values": {"static_permittivity": 6.1, "electronic_permittivity": 2.04, "ionic_permittivity": 4.06, "refractive_index": 1.43, "principal_refractive_indices": [1.428, 1.428, 1.428], "birefringence": 0.0, "reflectance_below_the_gap": 0.031, "electronic_polarisability_Å3_per_formula_unit": 2.75, "static_permittivity_tensor": [[6.1, 0, 0], [0, 6.1, 0], [0, 0, 6.1]], "electronic_permittivity_tensor": [[2.04, 0, 0], [0, 2.04, 0], [0, 0, 2.04]], "born_charges_e": [{"site": "Rb", "mean": 1.19}, {"site": "F", "mean": -1.19}], "infrared_active_frequencies_cm-1": [158], "permittivity_that_each_adds": [4.06], "other_optical_frequencies_cm-1": [], "highest_polar_longitudinal_frequency_cm-1": 273}, "measured": ["The measured highest infrared-active phonon that isn't an LO mode is 156 cm⁻¹, by far-infrared transmission, on a film (Fuller, thesis, 1965).", "The measured static permittivity is 6.48 (quoted by Li, Journal of Physical and Chemical Reference Data, 1976).", "The measured electronic permittivity is 1.93 (quoted by Li, Journal of Physical and Chemical Reference Data, 1976).", "The measured refractive index is 1.398, for light of 589 nm, by the immersion method (quoted by Li, Journal of Physical and Chemical Reference Data, 1976).", "A measured frequency includes anharmonicity, which a harmonic one leaves out, and a mode that the measurement doesn't see can lie higher.", "A static permittivity can change greatly with temperature where a phonon is soft.", "An index that is measured with visible or near-infrared light lies above its long-wavelength limit, and the more so the nearer the light is to the gap.", "Measured: electronic permittivity 2 (square of refractive index).", "Measured: electronic permittivity 1.96.", "Measured: electronic permittivity 1.926.", "Measured: refractive index 1.397 (at 589 nm).", "Measured: refractive index 1.399 (rock-salt, at 486 nm).", "Measured: refractive index 1.396 (cubic, at 589 nm).", "Measured: static permittivity 6.5 (NaCl structure, 300 K, 500 Hz to 20 MHz).", "Measured: static permittivity 6.5 (NaCl structure, 300 K).", "Measured: static permittivity 6.5 (table mostly at 300 K).", "Measured: zone-centre LO phonon 286 cm⁻¹ (infrared reflectivity oscillator fit)."], "structure": {"cell": {"a": 5.635}, "sites": [["Rb", "4a", 0, 0, 0], ["F", "4b", 0.5, 0.5, 0.5]], "relaxed_in": "r²SCAN", "starting_structure": "a measured one from the Crystallography Open Database"}, "ground_state": {"method": "r²SCAN", "program": "dft", "energy_above_hull_meV_per_atom": 0, "magnetic_order": "none"}, "notes_on_the_results": {"notes": ["The ions' part of the static permittivity comes from the vibration at 158 cm⁻¹, whose kinetic energy is 82% F and 18% Rb.", "The structure's symmetry forbids piezoelectricity."]}, "run_times": {"this_property": ["r²SCAN DFPT Γ-point phonons, permittivity and Born charges with their ground state (2 atoms, 6×6×6 k-mesh, further k-points of its own for the field's response): 15 s on 4 vCPUs (Intel Xeon)."]}}